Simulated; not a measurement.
{"formula": "LaBi5O9", "space_group": "Cm", "property": "lattice thermal conductivity", "of": {"temperature_K": 300}, "method": {"name": "harmonic phonons by finite displacements in r²SCAN+rVV10", "program": "Our DFT code for the forces and phonopy 4.13 for the interpolation, with our own scripts for the force constants and sums", "known_error": "In our tests of r²SCAN, 11 of 136 crystals with a measured structure had an imaginary mode, and in 7 crystals whose lowest mode was at 20i to 73i cm⁻¹, VASP's lay within 9 cm⁻¹ of it."}, "notes": ["Wavevectors q are in the reciprocal axes of the conventional cell.", "The vibrations are calculated without spin–orbit coupling, which can shift them with such heavy atoms.", "The remaining notes are on the crystal's structure and ground state.", "The gap in r²SCAN+rVV10 is typically 20 to 30% too narrow, by our tests."], "structure": {"cell": {"a": 18.381, "b": 3.945, "c": 6.868, "beta": 98.83}, "sites": [["La", "2a", 0, 0, 0], ["Bi", "2a", 0.1603, 0, 0.4191], ["Bi", "2a", 0.3268, 0, 0.0875], ["Bi", "2a", 0.494, 0, 0.5027], ["Bi", "2a", 0.6639, 0, 0.8799], ["Bi", "2a", 0.8231, 0, 0.6035], ["O", "2a", 0.0418, 0, 0.3732], ["O", "2a", 0.133, 0, 0.0575], ["O", "2a", 0.2248, 0, 0.7384], ["O", "2a", 0.3374, 0, 0.4284], ["O", "2a", 0.4417, 0, 0.1295], ["O", "2a", 0.5451, 0, 0.8274], ["O", "2a", 0.6304, 0, 0.541], ["O", "2a", 0.8439, 0, 0.9406], ["O", "2a", 0.9374, 0, 0.6509]], "relaxed_in": "r²SCAN+rVV10", "starting_structure": "a calculated one from the Alexandria database"}, "values": {"conductivity_W_per_m_K": null}, "ground_state": {"method": "r²SCAN+rVV10", "program": "our DFT code", "energy_above_hull_meV_per_atom": 76, "magnetic_order": "none"}, "notes_on_the_results": {"notes": ["No conductivity was calculated, since the Boltzmann equation needs every phonon to be real.", "There are imaginary modes at 6 of the 6 wavevectors that were calculated. The lowest calculated mode is 129i cm⁻¹ at q = (1/2, 1/2, 0). It has 77% of its kinetic energy on O and 23% on Bi. O moves furthest. So the crystal would distort at 0 K, unless zero-point motion prevents it. Heat can make such a structure stable, which harmonic phonons can't show."]}, "run_times": {"this_property": ["Our DFT code, r²SCAN+rVV10 single point, 245 runs: from 11 s (15 atoms, 120 k-points) to 58 s (30 atoms, 60 k-points) on 16 vCPUs, summing to 1.8 h.", "Our DFT code, r²SCAN DFPT permittivity and Born charges with their ground state (15 atoms, 80 k-points, further k-points of its own for the field's response): 37 s on 16 vCPUs (AMD EPYC).", "phonopy, phonon spectrum and thermal properties from given force constants (15 atoms): 7 s on 4 vCPUs (AMD EPYC).", "phonopy, phonon density of states from given force constants (15 atoms): 4 s on 4 vCPUs (AMD EPYC).", "Together these used 30 vCPU-hours."]}}